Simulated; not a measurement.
{"formula": "FeNi12In3", "space_group": "P4/mmm", "property": "relaxed structure and formation energy", "method": {"name": "r²SCAN", "program": "dft", "known_error": "On magnetic metals in our tests, it missed measured formation enthalpies by 0.08 eV per atom and volumes by 2% on average. Its competing phases and elements may have used any of our builds. Put on one zero, their energies agreed within 0.13 meV per atom in nine of ten, but about one magnetic run in fifty ended in another state."}, "notes": ["The hull is built from a list of measured and predicted phases of these elements, in the same method. Most of those were relaxed by a learned potential and then loosely by DFT, which in a few left the potential's cell as it was.", "In our tests the cohesive energies of 22 transition metals missed by 0.4 eV per atom on average, and a compound carries its elements' errors in proportion.", "The states at the Fermi level are averaged over about 0.1 eV.", "A label such as Ni1 counts that element's sites, in the structure's order.", "Our list of phases has no other structure of this formula, so none was compared.", "r²SCAN puts the magnetic metals Cr, Fe and Co too low in energy beside many of their compounds, so one that has been made can seem unstable, most of all where that element is among its competing phases. In our tests, the formation energies of CoSb, Co₂P, Zr₂Co, HfCo₂, FeGe, FeSi and Cr₃Si lay about 0.1 to 0.2 eV per atom above measured ones, but those of Pt's alloys with Cr or Fe (CrPt₃, FePt, FePt₃ and Fe₃Pt) lay about as far below.", "r²SCAN can give a metal moments that are too large, or that the real one lacks, and can choose the wrong order."], "structure": {"cell": {"a": 3.661, "c": 14.57}, "sites": [["Ni", "1a", 0, 0, 0], ["Ni", "1b", 0, 0, 0.5], ["Ni", "2g", 0, 0, 0.2439], ["Ni", "4i", 0, 0.5, 0.1124], ["Ni", "4i", 0, 0.5, 0.3714], ["Fe", "1c", 0.5, 0.5, 0], ["In", "1d", 0.5, 0.5, 0.5], ["In", "2h", 0.5, 0.5, 0.2428]], "relaxed_in": "r²SCAN", "before_relaxation": {"source": "a guess, made by putting other elements into a known structure and scaling its cell", "space_group": "P4/mmm", "cell": {"a": 3.657, "c": 14.548}, "sites": [["Ni", "1a", 0, 0, 0], ["Ni", "1b", 0, 0, 0.5], ["Ni", "2g", 0, 0, 0.2496], ["Ni", "4i", 0, 0.5, 0.1245], ["Ni", "4i", 0, 0.5, 0.3754], ["Fe", "1c", 0.5, 0.5, 0], ["In", "1d", 0.5, 0.5, 0.5], ["In", "2h", 0.5, 0.5, 0.2533]]}}, "values": {"formation_energy_eV_per_atom": -0.061, "energy_above_hull_meV_per_atom": 56, "cohesive_energy_eV_per_atom": 4.29, "band_gap_eV": 0.0, "states_at_fermi_level_per_eV_per_atom": 0.58, "unenhanced_sommerfeld_coefficient_mJ_per_K2_per_mol_of_atoms": 1.36, "density_g_per_cm3": 9.4, "volume_Å3_per_atom": 12.2, "magnetic_order": "ferromagnetic", "kind_of_order_is_decided_in_this_method": true, "net_moment_μB_per_formula_unit": 8.21, "dimensions_of_bonding": 3, "is_polar": false, "nearest_neighbours_Å": {"Fe–Ni": 2.46, "Ni–Ni": 2.46, "Ni–In": 2.59}, "neighbours": {"Ni1": "8 Ni at 2.46 Å and 4 Fe at 2.59 Å [cuboctahedron]", "Ni2 and Ni3": "4 In at 2.59 Å and 8 Ni at 2.61 to 2.65 Å [cuboctahedron]", "Ni4": "8 Ni (2 at 2.46, 4 at 2.59 and 2 at 2.65 Å), 2 Fe at 2.46 Å and 2 In at 2.64 Å [cuboctahedron]", "Ni5": "8 Ni (4 at 2.59, 2 at 2.61 and 2 at 2.62 Å) and 4 In at 2.62 Å [cuboctahedron]", "Fe": "12 Ni (8 at 2.46 and 4 at 2.59 Å) [cuboctahedron]", "In1 and In2": "12 Ni at 2.59 to 2.64 Å [cuboctahedron]"}, "shortest_distances_of_other_pairs_Å": {"Fe–In": 3.54, "Fe–Fe": 3.66, "In–In": 3.66}, "lowest_mixture_of_other_formulas": [{"formula": "FeNi8", "space_group": "I4/mmm", "share_of_atoms": 0.562, "formation_energy_eV_per_atom": -0.06, "structure_is_from": "Alexandria"}, {"formula": "NiIn", "space_group": "P6/mmm", "share_of_atoms": 0.375, "formation_energy_eV_per_atom": -0.222, "structure_is_from": "the Materials Project"}, {"formula": "Ni", "share_of_atoms": 0.062}], "energy_above_that_mixture_meV_per_atom": 56}, "notes_on_the_results": {"notes": ["DFT reaches this structure both by itself and after a learned potential has taken the relaxation's first steps. No distortion of lower symmetry was looked for, except any that an order of spins or orbitals brings, so the crystal may be unstable against one.", "The formation energy is relative to ferromagnetic bcc Fe, ferromagnetic fcc Ni and tetragonal In."]}, "run_times": {"relaxation_and_ground_state": ["The learned potential PET-OMat, first guess at the structure, which DFT may not use (16 atoms): 10 s on 4 vCPUs (AMD EPYC).", "r²SCAN single point, 5 runs (16 atoms): from 9 s (50 k-points, spin-polarised) to 40 s (256 k-points, spin-polarised, light settings) on 4 vCPUs (AMD EPYC), summing to 1.7 min.", "r²SCAN single point, 10 runs (spin-polarised): from 26 s (16 atoms, 484 k-points, light settings) to 3.8 min (64 atoms, 121 k-points, light settings) on 16 vCPUs, summing to 15 min.", "r²SCAN relaxation, 4 runs (spin-polarised): from 8 s (16 atoms, 72 k-points, 4 steps) to 4.9 min (32 atoms, 98 k-points, 14 steps) on 16 vCPUs, summing to 8.8 min.", "r²SCAN single point with band energies (16 atoms, 1,176 k-points, bands at 130 k-points, spin-polarised): 73 s on 16 vCPUs (AMD EPYC).", "Together these used 6.9 vCPU-hours."]}}